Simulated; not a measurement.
{"formula": "Cu2Ga2TeS3", "space_group": "C2", "property": "point defect", "of": {"defect": "Ga on Cu's site"}, "method": {"name": "r²SCAN supercell at one k-point, searched from several starting structures in PBEsol, corrected for its size, and set against HSE06's band edges", "program": "VASP 6.6.1, with our DFT code for the band edges and the permittivity, and pydefect 0.10.1 for the correction"}, "notes": ["Charges from +2 to −2 were calculated, in a supercell of 48 atoms whose images lie 10.3 Å apart. There, at one mean-value k-point, away from Γ, VASP relaxed 19 defect structures with PBEsol, and then, with r²SCAN, the best at each charge that the defect held. A relaxation stops, often at its first step in the second functional, once it is predicted to gain under 4 meV more in the first or 8 meV in the second, and that gain is counted. One that runs out of steps may have up to 50 meV left. The size correction (after Kumagai and Oba) uses a static permittivity of 10.7 to 11.6 by axis.", "Only the nearest neighbours are listed, so longer bonds may be left out.", "The remaining notes are on the crystal's structure and ground state.", "r²SCAN puts Cu's and Ag's filled d levels too high, so such a compound's gap is typically 0.6 to 1.1 eV too narrow, and can close."], "caution": "Some of these results are doubtful; see the notes after them.", "values": {"host_band_gap_eV": 1.77, "stable_charges": [2, 0], "further_charges_may_be_stable": true, "transition_levels": [{"charges": "+2/0", "above_valence_band_eV": 1.0, "below_conduction_band_eV": 0.77}], "formation_energy_with_fermi_level_at_valence_band_top_eV": {"+2": -0.39, "0": 1.61, "-1": 3.58}, "formation_energy_with_fermi_level_in_mid_gap_eV": 1.38, "growth_for_these_energies": {"favours_the_defect": "most", "chemical_potentials_from_elements_at_0_K_eV": {"Ga": -0.41, "Cu": -0.01}, "in_equilibrium_with": ["the phases into which the crystal would decompose, in its place", "solid CuGaTe₂ from the Materials Project", "solid GaTe from the Materials Project"]}, "opposite_growth": {"chemical_potentials_from_elements_at_0_K_eV": {"Ga": -1.0, "Cu": -0.03}, "in_equilibrium_with": ["the phases into which the crystal would decompose, in its place", "solid CuGaTe₂ from the Materials Project", "solid Cu₂GaTe₃ from Alexandria"], "adds_to_formation_energy_eV": 0.57}}, "structure": {"cell": {"a": 12.141, "b": 5.484, "c": 5.513, "beta": 116.31}, "sites": [["Cu", "4c", 0.1382, 0, 0.8629], ["Ga", "4c", 0.1301, 0.5417, 0.3961], ["Te", "2a", 0, 0.2593, 0], ["S", "2b", 0, 0.78, 0.5], ["S", "4c", 0.25, 0.2769, 0.746]], "relaxed_in": "r²SCAN", "starting_structure": "a calculated one from the Open Quantum Materials Database"}, "ground_state": {"method": "r²SCAN", "program": "our DFT code", "energy_above_hull_meV_per_atom": 42, "magnetic_order": "none"}, "notes_on_the_results": {"notes": ["Aligned by the mean electrostatic potential, HSE06's valence-band top lies 0.63 eV below r²SCAN's, and its conduction-band bottom 0.17 eV above r²SCAN's, whose gap is 0.98 eV with the supercell's settings. These values leave out spin–orbit coupling, which narrows the ground state's gap by 0.02 eV. Unless it is said below, a deep level stays put while those edges move, so its depth changes by that edge's shift.", "The level (+2/0) takes more than one electron at once, but there the charge +1 lies 0.07 eV higher with its electron self-trapped (and its self-interaction taken out), so near that a negative U isn't shown. No negative state was found to be stable in the gap (though the crossing (0/−1) lies only 0.20 eV inside the conduction band).", "At a charge of +2, it has 3 S at 2.33 Å and 1 Te at 2.55 Å, where Cu had 3 S at 2.31 Å and 1 Te at 2.56 Å. At a charge of 0, it has 3 S at 2.56 to 2.66 Å, 1 Ga at 2.74 Å and 1 Te at 3.07 Å, where Cu had 3 S at 2.31 Å and 1 Te at 2.56 Å, and lies 0.8 Å off the site.", "These energies put the crystal 42 meV per atom above its competing phases of other formulas, so it is taken as level with them, which narrows the chemical potentials' range or fixes them.", "The following capture's numbers are only for information, and aren't settled, since one of its two states is never stable. At a charge of +1 the defect can capture a hole from the valence-band top, which frees 1.07 eV. The atoms then move, by 4.4 amu^½ Å in mass-weighted distance, and give 0.57 eV to phonons, so the emission peaks at 0.50 eV. Of that relaxation, 0.04 eV is the correction for the cell's size, mostly for the ions' polarisation beyond it. The motion and its forces are only those within the cell. By the forces that set off that motion, the phonons' mean energy is 24 meV, and so the Huang–Rhys factor is 23. That makes the band 0.28 eV wide at half its height in the cold, and 0.42 eV at 300 K. The two states' parabolas cross 0.11 eV up, which is the classical barrier to capture without light. Any error in HSE06's gap passes into these energies. This capture is at the level (+2/+1), 1.07 eV above the valence-band top and 0.70 eV below the conduction-band bottom. That isn't among the levels above, since the state at a charge of +1 misses being stable by 0.07 eV where it comes nearest. In that state the electron traps itself. 33% of its orbital is on one Ga, with 31% in all on three S nearby. The Ga's 3 bonds to S, of 2.33 Å, lengthen by 0.13 Å, and its bond to Te, of 2.55 Å, lengthens by 0.16 Å. The Ga moves 0.27 Å relative to those neighbours.", "At a charge of −2 at least one starting structure didn't settle, or rearranged the whole cell, and is left out.", "These numbers aren't settled, and are only for information. With the Fermi level at the valence-band top, the formation energy came out at 5.88 eV at a charge of −2.", "With the Fermi level at the valence-band top, the formation energy is 0.67 eV at a charge of +1. By these runs that charge is never stable.", "With the Fermi level less than 0.20 eV above the valence-band top its energy is below zero, so it would form until it had pushed the Fermi level back."], "on_the_method": {"known_error": "This sort of defect wasn't checked systematically, but donors' levels deeper than 0.1 eV were 0.4 eV from measured ones on average, and anion vacancies' 0.6 eV; formation energies were 0.5 eV off for Schottky and Frenkel pairs, nearly all in halides, and a like calculation of neutral oxygen vacancies was 0.8 eV off."}}, "run_times": {"this_property": ["Our DFT code, r²SCAN single point (8 atoms, 60 k-points): 8 s on 4 vCPUs (AMD EPYC).", "Our DFT code, HSE06 single point with band energies (8 atoms, 5×5×5 k-mesh, bands at 3 k-points): 2.5 min on 16 vCPUs (AMD EPYC).", "Our DFT code, r²SCAN single point with band energies (8 atoms, 128 k-points, bands at 4 k-points): 13 s on 4 vCPUs (AMD EPYC).", "Our DFT code, r²SCAN DFPT Γ-point phonons, permittivity and Born charges with their ground state (8 atoms, 128 k-points, 432-point k-mesh for the density and further k-points of its own for the field's response): 2.4 min on 16 vCPUs (AMD EPYC).", "pydefect, finite-size charge corrections, 25 runs: 2 to 4 s each on 4 vCPUs (AMD EPYC), summing to 56 s.", "Its runs, timed or not, include those on the perfect crystal, and any on an element, but not those behind its hull of competing phases."]}}